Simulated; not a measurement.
{"formula": "La3BiO4Se3", "space_group": "Amm2", "property": "elastic stiffness", "method": {"name": "r²SCAN, from the stresses under strains of about 1% with the atoms relaxed, at 0 K", "program": "dft", "known_error": "In our tests of r²SCAN on semiconductors and insulators without moments, the bulk modulus was typically 6% from the measured one (167 crystals), and the shear modulus 4%, mostly too high (57)."}, "notes": ["The constants are the independent ones, in Voigt's notation, with x along a and y in the plane of a and b.", "The values leave out spin–orbit coupling.", "The remaining notes are on the crystal's structure and ground state.", "Without spin–orbit coupling, the gap in r²SCAN of a compound of Pb, Bi or Po can be far wider than the real one, as it is in PbTe and Bi₂Te₃.", "With spin–orbit coupling a gap in r²SCAN is usually too narrow, so it needn't be nearer the real one than the gap without."], "caution": "Some of these results are doubtful; see the notes after them.", "structure": {"cell": {"a": 8.495, "b": 4.069, "c": 13.265}, "sites": [["La", "2a", 0, 0, 0], ["La", "4c", 0.2378, 0, 0.3121], ["Bi", "2b", 0.5, 0, 0.9776], ["O", "2a", 0, 0, 0.4127], ["O", "2b", 0.5, 0, 0.3862], ["O", "4c", 0.2494, 0, 0.9084], ["Se", "2a", 0, 0, 0.6892], ["Se", "4c", 0.3534, 0, 0.6407]], "relaxed_in": "r²SCAN", "starting_structure": "a calculated one, made by putting other elements into a structure from the Materials Project or the Crystallography Open Database and relaxing it with the learned potential PET-OMat"}, "values": {"bulk_modulus_GPa": null, "shear_modulus_GPa": null, "young_modulus_GPa": null, "poisson_ratio": null, "elastically_stable": false, "elastic_constants_GPa": {"C11": 142, "C12": 49.4, "C13": 47.0, "C22": 167, "C23": 62.2, "C33": 119, "C44": 38.9, "C55": -17.7, "C66": 42.2}, "density_g_per_cm3": 6.71}, "ground_state": {"method": "r²SCAN", "program": "dft", "energy_above_hull_meV_per_atom": 25, "magnetic_order": "none"}, "notes_on_the_results": {"notes": ["The crystal is mechanically unstable, and has no moduli: the strain ε₅ lowers its energy."]}, "run_times": {"this_property": ["r²SCAN relaxation in a fixed cell for the elastic constants, 7 runs (11 atoms, 96 k-points): from 11 s (3 steps) to 30 s (7 steps) on 16 vCPUs (AMD EPYC), summing to 2.7 min."]}}